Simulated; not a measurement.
{"formula": "AlSeBr7", "space_group": "Pc", "property": "band gap", "method": {"name": "HSE06, without phonons or spin–orbit coupling, but for the values that name the coupling", "program": "dft", "known_error": ""}, "notes": ["HSE06's band edges were sought on its k-mesh, at points where the ground state's bands lie at or near their edges, and where its own levels pointed to a narrower gap. So a place that symmetry doesn't fix is usually taken from those bands, and is only rough.", "Coordinates of k are in the reciprocal axes of the conventional cell."], "values": {"band_gap_eV": 3.14, "gap_type": "indirect", "valence_top_at": "zone-boundary point k = (0.5, 0.5, 0)", "conduction_bottom_at": "near k = (0.22, 0.3, 0.38)", "least_direct_gap_eV": 3.17, "least_direct_gap_at": "near k = (0.21, 0.29, −0.54)", "band_gap_with_spin_orbit_eV": 3.06}, "structure": {"cell": {"a": 6.518, "b": 6.451, "c": 14.577, "beta": 100.82}, "sites": [["Al", "2a", 0, 0.0077, 0], ["Se", "2a", 0.2798, 0.4243, 0.1636], ["Br", "2a", 0.1295, 0.3717, 0.7658], ["Br", "2a", 0.3354, 0.125, 1.0008], ["Br", "2a", 0.4755, 0.1948, 0.271], ["Br", "2a", 0.5508, 0.3637, 0.6339], ["Br", "2a", 0.7816, 0.15, 0.8721], ["Br", "2a", 0.904, 0.1239, 0.1368], ["Br", "2a", 0.9749, 0.348, 0.4909]], "relaxed_in": "r²SCAN+rVV10", "starting_structure": "a measured one from the Crystallography Open Database"}, "ground_state": {"method": "r²SCAN+rVV10", "program": "dft", "energy_above_hull_meV_per_atom": 0, "band_gap_eV": 2.42, "magnetic_order": "none"}, "notes_on_the_results": {"notes": ["The gap with spin–orbit coupling is HSE06's, less the 0.08 eV that the coupling takes from the gap in r²SCAN on this structure."]}, "run_times": {"this_property": ["HSE06 single point with band energies (18 atoms, 18 k-points, bands at 8 k-points): 32 s on 32 vCPUs (AMD EPYC).", "r²SCAN single point (18 atoms, 18 k-points): 18 s on 4 vCPUs (AMD EPYC).", "r²SCAN single point (18 atoms, 72 k-points): 13 s on 16 vCPUs (AMD EPYC).", "r²SCAN single point with band energies, 3 runs (18 atoms, 18 k-points): from 17 s (bands at 40 k-points) to 22 s (bands at 56 k-points) on 16 vCPUs (AMD EPYC), summing to 58 s.", "r²SCAN+SOC single point with band energies (18 atoms, 18 k-points, with a search for the band edges over many further k-points): 1.9 min on 16 vCPUs (AMD EPYC).", "Together these used 68 vCPU-minutes.", "Of these, the runs added for a study of the band edges with spin–orbit coupling (methods run: r²SCAN, r²SCAN+SOC) used 51 vCPU-minutes.", "A calculation may also rest on runs that weren't added for it."]}}